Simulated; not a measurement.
{"formula": "Bi2TeSe2", "space_group": "Immm", "property": "dielectric response", "method": {"name": "r²SCAN perturbation theory for the field, and r²SCAN+rVV10 finite displacements for the vibrations, at 0 K", "program": "dft", "known_error": "In our tests of r²SCAN on salts of Pb or Bi, without spin–orbit coupling, the electronic permittivity was typically 26% too low where it was over 10 (6 crystals)."}, "notes": ["The indices and the reflectance, at normal incidence, hold well below the gap and above the vibrations, and the polarisability is by Clausius and Mossotti's relation. A single permittivity is a mean over directions, and the single index and the reflectance follow from the mean electronic permittivity. The principal indices are listed lowest first, and the birefringence is their spread.", "Tensors have x along a and y in the plane of a and b, and a Born tensor is that of the atom at its site's listed position, with a row for each direction of the field.", "The listed frequencies are harmonic, at Γ and transverse, with each degenerate set given once, and a negative one is imaginary. Stability away from Γ wasn't calculated.", "The remaining notes are on the crystal's structure and ground state.", "Without spin–orbit coupling, the gap in r²SCAN+rVV10 of a compound of Pb, Bi or Po can be far wider than the real one, as it is in PbTe and Bi₂Te₃.", "With spin–orbit coupling a gap in r²SCAN+rVV10 is usually too narrow, so it needn't be nearer the real one than the gap without."], "caution": "Some of these results are doubtful; see the notes after them.", "values": {"static_permittivity": null, "electronic_permittivity": 23.2, "ionic_permittivity": null, "refractive_index": 4.82, "principal_refractive_indices": [4.207, 4.924, 5.271], "birefringence": 1.064, "reflectance_below_the_gap": 0.431, "electronic_polarisability_Å3_per_formula_unit": 35.1, "static_permittivity_tensor": null, "electronic_permittivity_tensor": [[24.2, 0, 0], [0, 27.8, 0], [0, 0, 17.7]], "born_charges_e": [{"site": "Bi", "mean": 7.56, "tensor": [[8.75, 0, 0], [0, 8.2, 0], [0, 0, 5.74]]}, {"site": "Te", "mean": -4.61, "tensor": [[-7.24, 0, 0], [0, -0.35, 0], [0, 0, -6.24]]}, {"site": "Se", "mean": -5.26, "tensor": [[-5.13, 0, 0], [0, -8.03, 0], [0, 0, -2.62]]}], "infrared_active_frequencies_cm-1": [-29, -29, 28, 97, 117, 135], "permittivity_that_each_adds": null, "other_optical_frequencies_cm-1": [41, 52, 75, 112, 112, 144], "highest_polar_longitudinal_frequency_cm-1": 156}, "measured": ["Measured on Bi2Se2Te (alloy, rhombohedral tetradymite, mixed Se/Te outer layers, R-3m): highest zone-centre phonon 165 cm⁻¹ (Raman spectroscopy).", "Measured on Bi2Se2Te (rhombohedral tetradymite-type, R-3m): highest zone-centre phonon 159 cm⁻¹ (300 K, polarised micro-Raman)."], "structure": {"cell": {"a": 4.267, "b": 5.841, "c": 13.392}, "sites": [["Bi", "4i", 0, 0, 0.1681], ["Te", "2b", 0, 0.5, 0.5], ["Se", "4j", 0.5, 0, 0.3177]], "relaxed_in": "r²SCAN+rVV10", "starting_structure": "a calculated one from the Alexandria database"}, "ground_state": {"method": "r²SCAN+rVV10", "program": "dft", "energy_above_hull_meV_per_atom": 110, "magnetic_order": "none"}, "notes_on_the_results": {"notes": ["The least direct gap is only 0.48 eV in r²SCAN+rVV10, whose gaps are usually too narrow, and spin–orbit coupling is left out, so the electronic permittivity and the figures that follow from it may be far off.", "The static permittivity is too unsure to count as a result. A vibration at Γ is imaginary, at 29i cm⁻¹, so in r²SCAN+rVV10 the crystal would distort, unless zero-point motion or heat holds it. The ions' response holds only at a minimum. Moving the atoms along the vibration at 29i cm⁻¹ would lower the space group to Imm2. From the electrons and the real vibrations alone, the static permittivity would be 24.3 along a, 635 along b and 42.6 along c, with a mean of 234. That leaves out a polar vibration that came out imaginary or at zero, so a real crystal's value may be far higher for a field along that vibration's dipole.", "The lowest optical vibration's kinetic energy is 59% Te and 34% Bi, and the highest one's 63% Se and 37% Bi.", "Spin–orbit coupling closes the gap in r²SCAN+rVV10, so these values, which leave it out, may be far off.", "The structure's symmetry forbids piezoelectricity.", "The remaining notes are on the crystal's structure and ground state.", "Another structure of this formula, one from the Materials Project in space group R3m, lies 109 meV per atom below the crystal."]}, "run_times": {"this_property": ["r²SCAN+rVV10 finite-difference Γ-point phonons with their ground state, 2 runs (5 atoms): 39 s (240 k-points) and 63 s (960 k-points) on 16 vCPUs (AMD EPYC).", "r²SCAN DFPT permittivity and Born charges with their ground state (5 atoms, 240 k-points, 810-point k-mesh for the density and further k-points of its own for the field's response): 58 s on 16 vCPUs (AMD EPYC).", "Together these used 43 vCPU-minutes."]}}